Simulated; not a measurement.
{"formula": "KGdZnS3", "space_group": "Cmcm", "property": "magnetic ordering temperature, exchange couplings and magnons", "method": {"name": "r²SCAN+rVV10 fit to collinear orders' energies, with a classical Monte Carlo", "program": "The DFT code and UppASD 6.0.2", "known_error": "Our tests had too few crystals with such spins to give its error."}, "notes": ["The couplings are from the energies of collinear orders, with the relaxed crystal held. 12 runs were made, in cells of up to 24 atoms. The k-meshes have 20 to 48 points.", "The Curie–Weiss temperature is much rougher than an ordering temperature, and can have the wrong sign where couplings compete.", "A coupling's neighbours are the number of such pairs that an atom of its first site has, on average.", "With the same couplings, quantum spins S would have mean-field and Curie–Weiss temperatures (S + 1)/S times as large as these classical ones.", "The model leaves out the spins' dipolar energy, which matters where they order at a few kelvin.", "The remaining notes are on the crystal's structure and ground state.", "The gap in r²SCAN+rVV10 is typically 20 to 30% too narrow, by our tests.", "r²SCAN+rVV10 can choose the wrong magnetic order, or give one to a crystal that really has none."], "caution": "Some of these results are doubtful; see the notes after them.", "values": {"neel_temperature_K": 3.7, "mean_field_temperature_K": 9.2, "curie_weiss_temperature_K": -9.1, "model_keeps_the_order": true, "magnon_bandwidth_meV": 0.68, "fastest_magnon_speed_km_per_s": 0.35, "mean_spins_with_what_they_induce_μB": {"Gd": 7.0}, "chief_couplings": [{"pair": "Gd–Gd", "distance_Å": 3.99, "neighbours": 2, "spins": "opposed", "J_meV": -0.7}, {"pair": "Gd–Gd", "distance_Å": 5.3, "neighbours": 2, "spins": "opposed", "J_meV": -0.48}, {"pair": "Gd–Gd", "distance_Å": 6.64, "neighbours": 4, "spins": "parallel", "J_meV": 0.0}, {"pair": "Gd–Gd", "distance_Å": 7.21, "neighbours": 4, "spins": "half opposed", "J_meV": 0.0}]}, "structure": {"cell": {"a": 3.99, "b": 13.849, "c": 10.603}, "sites": [["K", "4c", 0, 0.2564, 0.25], ["Gd", "4a", 0, 0, 0], ["Zn", "4c", 0, 0.5383, 0.25], ["S", "4c", 0, 0.9377, 0.25], ["S", "8f", 0, 0.3727, 0.5676]], "relaxed_in": "r²SCAN+rVV10", "starting_structure": "a calculated one from the Alexandria database"}, "ground_state": {"method": "r²SCAN+rVV10", "program": "dft", "energy_above_hull_meV_per_atom": 35, "magnetic_order": "antiferromagnetic"}, "notes_on_the_results": {"notes": ["They are fitted to E = −Σ J e·e over pairs of unit vectors, so a positive J favours parallel spins. There are 4 couplings, out to 7.2 Å, which take in those of longer bonds. The model lacks a coupling between spins two steps apart along a row of neighbours, at 8.0 Å, which no order in a merely doubled cell can show. The fit misses the energies by 0.00 meV per spin, where those energies span 2.4 meV per spin.", "All of one atom's couplings add up to: Gd +2.37 meV. In such a sum each counts as positive where it favours this order. In the model, parallel spins lie 2.4 meV per spin above this order, with the structure held.", "In the model this order is stable against every small turn, so no spiral, canting or other order lies lower. But the coupling that the model lacks, two steps along a row, can turn such an order into a spiral, and usually lowers the ordering temperature. So a spiral isn't ruled out for the crystal.", "In one direction its order has next to no stiffness, since its layers or chains are hardly coupled or since couplings cancel, and a lone layer or chain of such spins never quite orders. So the Monte Carlo's figure is only an estimate: the temperature at which the order spreads across the finite sample that was simulated, or across one of its layers. Whether and where the real crystal orders would depend on its anisotropy and on quantum fluctuations, which are left out.", "The magnons are from linear spin-wave theory without anisotropy. The long waves' speed in the slowest direction couldn't be settled."]}, "run_times": {"this_property": ["r²SCAN+rVV10 single point, 10 runs (24 atoms, spin-polarised): from 6 s (20 k-points) to 33 s (24 k-points) on 16 vCPUs, summing to 1.8 min.", "r²SCAN+rVV10 single point, 2 runs (12 atoms, 48 k-points, spin-polarised): 9 to 10 s each on 4 vCPUs (AMD EPYC).", "UppASD, classical Heisenberg Monte Carlo temperature scan with the model's ground state and spin waves (4 spins and 24 couplings per cell, supercells of some thousands of spins): 87 s on 16 vCPUs (AMD EPYC).", "Together these used 53 vCPU-minutes."]}}